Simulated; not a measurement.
{"series": "Guests making the same hops into vacancies of amorphous Ta₃₉Al₁₄N₄₇, in which only the guest changes", "guest": "Bi", "host": "amorphous Ta₃₉Al₁₄N₄₇", "what": "One Bi atom on a site of Ta, hopping into a vacancy of that site's element beside it. A real glass needn't diffuse by vacancies, which can close up, above all when it's warm.", "method": "Plane-wave PAW DFT in our DFT code, in neutral cells at the host's own lattice, with a Gaussian smearing of 0.1 eV and no vibrational terms. r²SCAN relaxed the atoms to about 0.025 eV/Å, and ran climbing-image elastic bands to 0.06, at the one k-point (¼, ¼, ¼) and without the program's default test that a top has only one unstable direction. Its energies are single points with a search for lower electronic states, on a shifted 2×2×2 mesh, with a smooth cutoff centred on 510 eV, and are extrapolated to no smearing. PBEsol and RPBE have the same structures, scaled to the host's volume in that functional, with no relaxation or search of their own, so a very low barrier can come out negative. They start from r²SCAN's state, or for a foreign guest from V to Ni afresh, with a moment on it.", "search": "The learned potential PET-MAD-S 1.6 tried 24 random vacancies, each with up to three of its nearest like atoms. 22 stayed open at both ends of a hop with a barrier, and each took its easiest such hop. r²SCAN ran 12 of them for the host's own atom, and these are among those that it confirmed. So they aren't a fair sample of all its sites, and probably favour that atom over a guest. A guest starts from that atom's band. The potential also relaxed three bowed paths for it, and r²SCAN ran the lowest that went another way, if that was about as low. Other neighbours' hops, and the vacancy's way back round the guest, weren't tried.", "definitions": "The substitution energy is that of exchanging a host atom for the guest, with both elements as reservoirs. It and the binding count from any lower state to which the host relaxed once its atom was put back (host_settled_by_eV). A vacancy's formation energy is against its own element too. The binding is positive where the guest makes the vacancy cheaper to form. The barrier is the path's top over its start. The activation over the host's own atom is the guest's barrier, less that atom's on the same hop and less the binding. An element's reference is its crystal, relaxed in each functional: rhombohedral Bi; body-centred cubic Ta. A rate is (kT/h) exp(−barrier/kT), with that prefactor assumed, for a guest that is already at the start. It ignores the hop back, and so is no rate of diffusion. Neighbours lie within 0.45 Å of the sum of the two covalent radii. Charges and volumes are Bader's, and are null where the program warned of unstable basins at or beside the guest, and for Be, whose charges proved erratic. Moments are Hirshfeld's, and in a host that is otherwise no magnet a small one on the cell alone may be an artefact. atoms_near lists those within 3.6 Å of the guest, by their x, y and z from it in Å. band is at the one k-point, and gives each image's distance of the guest from its start in Å, and its energy in eV. Of the other bands, an unfinished one was usually stopped as too high, so its top is no saddle, and one to no well ends under 0.05 eV below its top. band's_warnings are the program's own codes. estimated_change_at_a_relaxed_volume_eV comes from the pressures and the bulk modulus, and isn't included in any value.", "lab_check": "This sort of host hasn't been checked. In metallic glasses, changes between guests in the main method's mean activation over the host's own atom missed those in measured activation energies of diffusion by 105% of their size.", "known_errors": "Sites differ, and one guest's barriers in one host scatter by a median 60% of their mean. A missed path leaves a barrier too high. Twice as many bowed paths from another seed moved 48 barriers by a mean of 0.000 eV (0.0% of their mean size). Going from the one k-point to the mesh moved 1309 barriers of voids and vacancies by a mean of 0.05 eV (5% of their mean size), and a 3×3×3 mesh then moved 16 voids' barriers by a mean of 0.02 eV (1% of their mean size). VASP's r²SCAN, on the same structures, differed from 23 barriers by a mean of 0.005 eV (0.5% of their mean size). The test of a top's order left 13 voids' barriers unchanged, 12 of them in metallic glasses. Three more, in trial cells of nitrides, gave no comparison, as the repeat found a lower start. No larger cell was tried.", "the_host": {"cells": "3 periodic cells with no surface, chosen from four or five for a low energy and no strong Bragg peak, though so small a cell can be partly ordered or demixed. Learned potentials quenched them from the melt (NEP89, under 1 GPa, at about 500 and 600 K/ps; PET-MAD-S 1.6 at about 200 K/ps), with springs to keep hot anions from pairing. The learned PET-MAD-S 1.6 annealed each briefly and kept whichever of 430 or more local disturbances, swaps of unlike atoms among them, lowered it, and r²SCAN relaxed it to about zero stress. Such a glass can still settle further, and a deposited film can be more porous, less pure or crystalline.", "atoms_in_a_cell": {"Al": 16, "N": 52, "Ta": 44}, "in_r²SCAN_without_spin": {"density_g_cm3": 11.05, "one_cell's_rough_bulk_modulus_GPa": 220, "states_at_the_Fermi_level_per_eV_and_atom": 0.23}}, "over_the_hops": {"on_Ta_sites": {"substitution_energy_eV": {"count": 4, "mean": {"r²SCAN": 3.71, "PBEsol": 3.5, "RPBE": 3.47}, "r²SCAN's_range": [2.65, 4.66], "r²SCAN's_standard_error": 0.45, "methods'_agreement_beyond_0.05_eV": {"on_each_member's_sign": {"agree": 4, "disagree": 0}, "on_each_pair's_order": {"agree": 5, "disagree": 0, "too_close_to_tell": 1}}}, "binding_to_the_vacancy_eV": {"count": 4, "mean": {"r²SCAN": -0.03, "PBEsol": -0.01, "RPBE": 0.0}, "r²SCAN's_range": [-0.36, 0.59], "r²SCAN's_standard_error": 0.22, "methods'_agreement_beyond_0.05_eV": {"on_each_member's_sign": {"agree": 3, "disagree": 0, "too_close_to_tell": 1}, "on_each_pair's_order": {"agree": 4, "disagree": 0, "too_close_to_tell": 2}}}, "barrier_eV": {"count": 4, "mean": {"r²SCAN": 0.98, "PBEsol": 0.89, "RPBE": 0.85}, "r²SCAN's_range": [0.15, 1.93], "r²SCAN's_standard_error": 0.45, "methods'_agreement_beyond_0.05_eV": {"on_each_member's_sign": {"agree": 3, "disagree": 0, "too_close_to_tell": 1}, "on_each_pair's_order": {"agree": 6, "disagree": 0}}}, "activation_over_the_host's_own_atom_eV": {"count": 4, "mean": {"r²SCAN": -0.46, "PBEsol": -0.62, "RPBE": -0.59}, "r²SCAN's_range": [-2.38, 1.2], "r²SCAN's_standard_error": 0.74, "methods'_agreement_beyond_0.05_eV": {"on_each_member's_sign": {"agree": 4, "disagree": 0}, "on_each_pair's_order": {"agree": 5, "disagree": 1}}}}}, "hops": [{"hop": 1, "cell": 1, "between_sites_of": "Ta", "doubts": ["Some of these results are doubtful; see the notes after them."], "barrier_eV": {"r²SCAN": 1.55, "PBEsol": 1.49, "RPBE": 1.4}, "end_over_start_eV": {"r²SCAN": -0.54, "PBEsol": -0.33, "RPBE": -0.62}, "substitution_energy_eV": {"r²SCAN": 3.33, "PBEsol": 3.12, "RPBE": 3.23}, "binding_to_the_vacancy_eV": {"r²SCAN": 0.0, "PBEsol": -0.11, "RPBE": 0.03}, "activation_over_the_host's_own_atom_eV": {"r²SCAN": -0.4, "PBEsol": -0.37, "RPBE": -0.58}, "barrier_of_the_host's_own_atom_eV": {"r²SCAN": 1.95, "PBEsol": 1.96, "RPBE": 1.94}, "vacancy's_formation_energy_with_no_guest_eV": {"r²SCAN": 3.14, "PBEsol": 3.39, "RPBE": 2.72}, "log10_of_the_hop's_rate_per_s": {"100 °C": {"r²SCAN": -8.1, "PBEsol": -7.2, "RPBE": -6.0, "spread": 2.1}, "400 °C": {"r²SCAN": 1.5, "PBEsol": 2.0, "RPBE": 2.7, "spread": 1.2}}, "in_r²SCAN": {"with_no_vacancy": {"distance_from_the_site_Å": 0.4, "neighbours": {"Ta": {"count": 11, "shortest_Å": 2.9, "mean_Å": 3.15}}, "charge_e": -0.4, "volume_Å³": 24.3, "moment_μB": 0.0}, "at_the_start": {"neighbours": {"Ta": {"count": 10, "shortest_Å": 2.97, "mean_Å": 3.15}}, "charge_e": -0.29, "volume_Å³": 25.4, "moment_μB": 0.0}, "at_the_top": {"neighbours": {"Al": {"count": 1, "shortest_Å": 2.81, "mean_Å": 2.81}, "N": {"count": 2, "shortest_Å": 2.34, "mean_Å": 2.47}, "Ta": {"count": 4, "shortest_Å": 2.74, "mean_Å": 3.0}}, "charge_e": 0.52, "volume_Å³": 23.5, "moment_μB": 0.0}, "moving_most_across_the_top": "the guest", "at_the_end": {"neighbours": {"Al": {"count": 2, "shortest_Å": 3.01, "mean_Å": 3.03}, "N": {"count": 1, "shortest_Å": 2.47, "mean_Å": 2.47}, "Ta": {"count": 7, "shortest_Å": 2.82, "mean_Å": 3.1}}, "charge_e": -0.03, "volume_Å³": 23.8, "moment_μB": 0.0}, "jump_Å": 3.57, "neighbours_left_behind": 8, "other_atoms_that_moved_over_1_Å": [], "band": [[0.0, 0.0], [0.1, 0.01], [0.4, 0.44], [1.5, 1.61], [2.4, 0.65], [3.0, -0.56], [3.3, -0.98], [3.6, -0.48]], "band's_warnings": ["neb_end_point"], "moved_with_spin": false, "rise_in_the_cell's_pressure_from_start_to_top_GPa": 0.84, "estimated_change_at_a_relaxed_volume_eV": {"barrier": -0.06}}, "notes_on_the_results": {"doubts": ["Between its ends the band dips 0.5 eV below both, so the barrier isn't that of leaving the lowest state on the way.", "At the end, a host atom lies over 1 Å from its place in the hop of the host's own atom."]}}, {"hop": 2, "cell": 1, "between_sites_of": "Ta", "barrier_eV": {"r²SCAN": 0.15, "PBEsol": 0.03, "RPBE": 0.18}, "end_over_start_eV": {"r²SCAN": -1.3, "PBEsol": -1.54, "RPBE": -1.15}, "substitution_energy_eV": {"r²SCAN": 4.2, "PBEsol": 4.11, "RPBE": 3.91}, "binding_to_the_vacancy_eV": {"r²SCAN": -0.36, "PBEsol": -0.16, "RPBE": -0.19}, "activation_over_the_host's_own_atom_eV": {"r²SCAN": -0.26, "PBEsol": -0.48, "RPBE": -0.37}, "barrier_of_the_host's_own_atom_eV": {"r²SCAN": 0.77, "PBEsol": 0.67, "RPBE": 0.74}, "vacancy's_formation_energy_with_no_guest_eV": {"r²SCAN": 3.38, "PBEsol": 4.07, "RPBE": 2.87}, "log10_of_the_hop's_rate_per_s": {"100 °C": {"r²SCAN": 10.8, "PBEsol": 12.5, "RPBE": 10.4, "spread": 2.1}, "400 °C": {"r²SCAN": 12.0, "PBEsol": 12.9, "RPBE": 11.8, "spread": 1.1}}, "in_r²SCAN": {"with_no_vacancy": {"distance_from_the_site_Å": 0.5, "neighbours": {"Al": {"count": 2, "shortest_Å": 2.82, "mean_Å": 2.94}, "N": {"count": 2, "shortest_Å": 2.31, "mean_Å": 2.31}, "Ta": {"count": 7, "shortest_Å": 2.84, "mean_Å": 3.15}}, "charge_e": 0.37, "volume_Å³": 21.1, "moment_μB": 0.0}, "at_the_start": {"neighbours": {"Al": {"count": 2, "shortest_Å": 2.88, "mean_Å": 2.9}, "N": {"count": 5, "shortest_Å": 2.36, "mean_Å": 2.47}, "Ta": {"count": 6, "shortest_Å": 2.99, "mean_Å": 3.21}}, "charge_e": 1.0, "volume_Å³": 20.2, "moment_μB": 0.0, "atoms_near": "N 0.26 -0.73 -2.22; N -1.78 0.97 -1.25; N 1.05 -0.38 2.14; N -2.00 -0.09 1.60; N 1.98 1.69 0.31; Al -0.55 0.91 -2.68; Al 2.88 0.31 -0.40; Ta -2.96 -0.35 -0.20; Ta -0.79 -2.44 -1.54; Ta 0.48 -2.41 1.85; Ta -0.72 -0.09 3.20; Ta 1.88 1.65 2.35; Ta 2.05 -1.78 -2.22; N 0.42 2.40 -2.62"}, "at_the_top": {"neighbours": {"Al": {"count": 2, "shortest_Å": 2.83, "mean_Å": 2.95}, "N": {"count": 5, "shortest_Å": 2.27, "mean_Å": 2.42}, "Ta": {"count": 5, "shortest_Å": 3.03, "mean_Å": 3.26}}, "charge_e": 1.4, "volume_Å³": 18.8, "moment_μB": 0.0}, "moving_most_across_the_top": "the guest", "at_the_end": {"neighbours": {"Al": {"count": 1, "shortest_Å": 2.85, "mean_Å": 2.85}, "N": {"count": 6, "shortest_Å": 2.34, "mean_Å": 2.38}, "Ta": {"count": 5, "shortest_Å": 3.23, "mean_Å": 3.31}}, "charge_e": 1.72, "volume_Å³": 17.1, "moment_μB": 0.0}, "jump_Å": 2.3, "neighbours_left_behind": 9, "other_atoms_that_moved_over_1_Å": [], "band": [[0.0, 0.0], [0.1, 0.03], [0.5, 0.13], [0.7, 0.16], [1.1, -0.06], [1.5, -0.41], [1.9, -0.89], [2.3, -1.3], [2.4, -1.38], [2.3, -1.36], [2.3, -1.31]], "band's_warnings": ["neb_end_point"], "moved_with_spin": false, "rise_in_the_cell's_pressure_from_start_to_top_GPa": -0.76, "estimated_change_at_a_relaxed_volume_eV": {"barrier": 0.07}}}, {"hop": 3, "cell": 2, "between_sites_of": "Ta", "barrier_eV": {"r²SCAN": 1.93, "PBEsol": 1.71, "RPBE": 1.57}, "substitution_energy_eV": {"r²SCAN": 2.65, "PBEsol": 2.65, "RPBE": 2.45}, "binding_to_the_vacancy_eV": {"r²SCAN": -0.33, "PBEsol": -0.32, "RPBE": -0.38}, "activation_over_the_host's_own_atom_eV": {"r²SCAN": 1.2, "PBEsol": 0.62, "RPBE": 0.82}, "barrier_of_the_host's_own_atom_eV": {"r²SCAN": 1.05, "PBEsol": 1.41, "RPBE": 1.13}, "vacancy's_formation_energy_with_no_guest_eV": {"r²SCAN": 2.57, "PBEsol": 2.83, "RPBE": 1.99}, "log10_of_the_hop's_rate_per_s": {"100 °C": {"r²SCAN": -13.2, "PBEsol": -10.3, "RPBE": -8.3, "spread": 4.9}, "400 °C": {"r²SCAN": -1.3, "PBEsol": 0.3, "RPBE": 1.4, "spread": 2.7}}, "in_r²SCAN": {"with_no_vacancy": {"distance_from_the_site_Å": 0.6, "neighbours": {"N": {"count": 1, "shortest_Å": 2.25, "mean_Å": 2.25}, "Ta": {"count": 6, "shortest_Å": 2.96, "mean_Å": 3.17}}, "charge_e": null, "moment_μB": 0.0}, "at_the_start": {"neighbours": {"Al": {"count": 1, "shortest_Å": 3.12, "mean_Å": 3.12}, "N": {"count": 2, "shortest_Å": 2.08, "mean_Å": 2.19}, "Ta": {"count": 5, "shortest_Å": 3.03, "mean_Å": 3.29}}, "charge_e": 0.88, "volume_Å³": 24.2, "moment_μB": 0.0}, "at_the_top": {"neighbours": {"N": {"count": 3, "shortest_Å": 2.1, "mean_Å": 2.27}, "Ta": {"count": 5, "shortest_Å": 2.85, "mean_Å": 3.31}}, "charge_e": 1.43, "volume_Å³": 21.1, "moment_μB": 0.0}, "moving_most_across_the_top": "the guest", "jump_Å": 2.35, "neighbours_left_behind": 3, "other_atoms_that_moved_over_1_Å": ["N 1.1"], "band": [[0.0, 0.0], [0.2, 0.17], [0.7, 0.69], [1.2, 1.55], [1.6, 1.87], [1.9, 1.3], [2.2, 0.93], [2.3, 0.75], [2.3, 0.73], [2.3, 0.88], [2.4, 1.12]], "band's_warnings": ["neb_end_point"], "moved_with_spin": false, "rise_in_the_cell's_pressure_from_start_to_top_GPa": 1.51, "estimated_change_at_a_relaxed_volume_eV": {"barrier": -0.05}}}, {"hop": 4, "cell": 3, "between_sites_of": "Ta", "doubts": ["Some of these results are doubtful; see the notes after them."], "barrier_eV": {"r²SCAN": 0.3, "PBEsol": 0.31, "RPBE": 0.26}, "substitution_energy_eV": {"r²SCAN": 4.66, "PBEsol": 4.12, "RPBE": 4.28}, "binding_to_the_vacancy_eV": {"r²SCAN": 0.59, "PBEsol": 0.55, "RPBE": 0.54}, "activation_over_the_host's_own_atom_eV": {"r²SCAN": -2.38, "PBEsol": -2.25, "RPBE": -2.24}, "barrier_of_the_host's_own_atom_eV": {"r²SCAN": 2.09, "PBEsol": 2.01, "RPBE": 1.96}, "vacancy's_formation_energy_with_no_guest_eV": {"r²SCAN": 1.34, "PBEsol": 1.52, "RPBE": 1.1}, "log10_of_the_hop's_rate_per_s": {"100 °C": {"r²SCAN": 8.9, "PBEsol": 8.7, "RPBE": 9.4, "spread": 0.7}, "400 °C": {"r²SCAN": 10.9, "PBEsol": 10.8, "RPBE": 11.2, "spread": 0.4}}, "host_settled_by_eV": {"r²SCAN": 0.1}, "in_r²SCAN": {"with_no_vacancy": {"distance_from_the_site_Å": 0.6, "neighbours": {"Al": {"count": 1, "shortest_Å": 2.92, "mean_Å": 2.92}, "N": {"count": 2, "shortest_Å": 2.23, "mean_Å": 2.34}, "Ta": {"count": 6, "shortest_Å": 2.82, "mean_Å": 2.98}}, "charge_e": null, "moment_μB": 0.0}, "at_the_start": {"neighbours": {"N": {"count": 3, "shortest_Å": 2.31, "mean_Å": 2.42}, "Ta": {"count": 7, "shortest_Å": 2.84, "mean_Å": 3.13}}, "charge_e": null, "moment_μB": 0.0}, "at_the_top": {"neighbours": {"N": {"count": 2, "shortest_Å": 2.3, "mean_Å": 2.34}, "Ta": {"count": 8, "shortest_Å": 2.89, "mean_Å": 3.14}}, "charge_e": 0.46, "volume_Å³": 23.1, "moment_μB": 0.0}, "moving_most_across_the_top": "the guest", "jump_Å": 2.73, "neighbours_left_behind": 7, "other_atoms_that_moved_over_1_Å": [], "band": [[0.0, 0.0], [0.7, 0.35], [1.7, 0.27], [2.7, -0.46], [2.9, -0.15], [2.8, -0.97], [2.6, -1.56], [2.6, -0.47], [2.6, -0.31], [2.8, -0.44], [2.7, -0.21]], "band's_warnings": ["neb_end_point"], "other_bands'_tops_eV": ["0.35"], "moved_with_spin": false, "rise_in_the_cell's_pressure_from_start_to_top_GPa": 0.24, "estimated_change_at_a_relaxed_volume_eV": {"barrier": 0.0}}, "notes_on_the_results": {"doubts": ["Between its ends the band dips 1.3 eV below both, so the barrier isn't that of leaving the lowest state on the way."]}}], "run_times": ["r²SCAN relaxations and elastic bands in our DFT code, for a hop into a vacancy, 4 runs (111 atoms): 35 to 70 s each on one H200.", "searches for lower electronic states, and single points in r²SCAN, PBEsol and RPBE, in our DFT code, 7 runs (111 to 112 atoms): 40 to 117 s each on one H200.", "a search for paths on the learned potential PET-MAD-S 1.6, 4 runs (111 atoms): 458 to 659 s each on 4 vCPUs (AMD EPYC).", "r²SCAN relaxations and elastic bands in our DFT code, for a hop into a vacancy, 4 runs (111 atoms): 47 to 165 s each on one H100.", "searches for lower electronic states, and single points in r²SCAN, PBEsol and RPBE, in our DFT code, 9 runs (111 to 112 atoms): 38 to 133 s each on one H100.", "r²SCAN relaxations in our DFT code, of a guest on the host's site, 4 runs (112 atoms): 305 to 845 s each on 8 vCPUs (AMD EPYC 9755).", "r²SCAN relaxation of an element's crystal in our DFT code, 2 runs (1 to 2 atoms): 11 to 18 s each on 8 vCPUs (AMD EPYC).", "PBEsol relaxation of an element's crystal in our DFT code, 2 runs (1 to 2 atoms): 8 to 12 s each on 8 vCPUs (AMD EPYC).", "RPBE relaxation of an element's crystal in our DFT code, 2 runs (1 to 2 atoms): 9 to 13 s each on 8 vCPUs (AMD EPYC)."]}